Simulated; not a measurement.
{"formula": "RbBaScSi3O9", "space_group": "P2_1/c", "property": "point defect", "of": {"defect": "Ba vacancy"}, "method": {"name": "DD-RSH-CAM supercell at one k-point, with the atoms held where r²SCAN left them after a search in PBEsol, and corrected for its size", "program": "VASP 6.6.1, with our DFT code for the band gap and the permittivities, and pydefect 0.10.1 for the correction"}, "notes": ["Charges from +2 to −2 were calculated, in a supercell of 120 atoms whose images lie 12.4 Å apart. There, at one mean-value k-point, away from Γ, VASP relaxed 46 defect structures with PBEsol, and then, with r²SCAN, the best at each charge that the defect held. A relaxation stops, often at its first step in the second functional, once it is predicted to gain under 4 meV more in the first or 8 meV in the second, and that gain is counted. One that runs out of steps may have up to 50 meV left. The size correction (after Kumagai and Oba) uses a static permittivity of 8.5 to 10.1 by axis.", "VASP then ran DD-RSH-CAM on four of the defect's structures and on the perfect cell, with the atoms held. Those are the states that were stable in r²SCAN or might become so, and the hybrid hasn't tested any other charge. The valence-band top is the perfect cell's highest level, moved by r²SCAN's step from its k-point to the true top, and the gap of 8.7 eV is DD-RSH-CAM's by our DFT code. DD-RSH-CAM's share of exact exchange falls from 100% at short range to 34% at long range, which is the inverse of the crystal's electronic permittivity, and is half way between at 0.3 Å.", "Only the nearest neighbours are listed, so longer bonds may be left out.", "In our tests on nine oxides of Zn, Cd or main-group metals, DD-RSH-CAM's gap was always wider than the measured one, by 0.7 eV on average. So this gap may be too wide, and levels may lie nearer one edge or both than is given.", "The remaining notes are on the crystal's structure and ground state.", "The gap in r²SCAN is typically 20 to 30% too narrow, by our tests."], "caution": "Some of these results are doubtful; see the notes after them.", "values": {"host_band_gap_eV": 8.72, "stable_charges": [0, -1, -2], "further_charges_may_be_stable": true, "transition_levels": [{"charges": "0/-1", "above_valence_band_eV": 1.97, "below_conduction_band_eV": 6.75}, {"charges": "-1/-2", "above_valence_band_eV": 2.93, "below_conduction_band_eV": 5.78}]}, "structure": {"cell": {"a": 6.97, "b": 10.226, "c": 13.758, "beta": 120.36}, "sites": [["Rb", "4e", 0.1648, 0.0537, 0.4207], ["Ba", "4e", 0.1711, 0.0588, 0.9122], ["Sc", "4e", 0.4777, 0.5039, 0.7343], ["Si", "4e", 0.1155, 0.2482, 0.6229], ["Si", "4e", 0.2503, 0.7465, 0.816], ["Si", "4e", 0.3698, 0.7357, 0.058], ["O", "4e", 0.0092, 0.2478, 0.2067], ["O", "4e", 0.0998, 0.7149, 0.0048], ["O", "4e", 0.1939, 0.1072, 0.1107], ["O", "4e", 0.2408, 0.6297, 0.7364], ["O", "4e", 0.2793, 0.1275, 0.6536], ["O", "4e", 0.3014, 0.6069, 0.295], ["O", "4e", 0.4097, 0.706, 0.9498], ["O", "4e", 0.44, 0.6132, 0.5899], ["O", "4e", 0.4945, 0.1252, 0.352]], "relaxed_in": "r²SCAN", "starting_structure": "a measured one from the Crystallography Open Database"}, "ground_state": {"method": "r²SCAN", "program": "our DFT code", "energy_above_hull_meV_per_atom": 0, "magnetic_order": "none"}, "notes_on_the_results": {"notes": ["As the Fermi level rises through the gap, the defect's charge goes from 0 to −1, then −2. (0/−1) lies 1.97 eV above the valence-band top and 6.75 eV below the conduction-band bottom. (−1/−2) lies 2.93 eV above the valence-band top and 5.78 eV below the conduction-band bottom. No positive state was found to be stable in the gap.", "Counting from the valence-band top, the study from r²SCAN's energies, in HSE06's gap of 6.5 eV, has (0/−1) not settled; (−1/−2) at 2.04 eV. That puts (−1/−2) 4.46 eV below HSE06's conduction-band bottom. That study's energy at a charge of −1 isn't plain r²SCAN's, whose self-interaction tends to spread a carrier. The trapped hole's energy is taken from its orbital, as calculated in the same structure without that carrier.", "At a charge of −2, its 7 nearest O (at first 2.65 to 3.16 Å away) move by up to 0.3 Å outwards. At a charge of −1, with one unpaired electron and 81% of the atoms' spin on one O, its 7 nearest O (at first 2.65 to 3.16 Å away) move by up to 0.3 Å outwards. At a charge of 0, one O atom nearby moves 1.1 Å, and then has 1 O at 1.51 Å and 1 Si at 1.70 Å, while 2 other O atoms move 0.6 to 0.9 Å.", "At a charge of −1, DD-RSH-CAM leaves a force of 1.6 eV/Å, net of any in the perfect cell, on an atom, so that state might gain up to some tenths of an eV by relaxing. With self-interaction taken out, the study in r²SCAN traps a hole 2.04 eV from the valence-band top, at a charge of −1. Methods can differ by half an eV or more on such a carrier, even on one structure.", "At a charge of 0 at least one starting structure didn't settle, or rearranged the whole cell, and is left out. At a charge of 0 or above, the vacancy's holes can bond the anions around it in many ways. So further starting structures brought those anions together, or moved one towards the empty site. The most promising new structures, if any, were also relaxed in r²SCAN, and count where it finds them clearly lower. A still lower one isn't ruled out.", "The study in r²SCAN has these doubts, which the hybrid hasn't tested. With the Fermi level at the valence-band top, Rb on Ba's site and a distant vacancy of Rb together cost 1.4 eV less, so there this vacancy may turn into such a pair."], "on_the_method": {"known_error": "This sort of defect wasn't checked systematically, but donors' levels deeper than 0.1 eV were 0.4 eV from measured ones on average, and anion vacancies' 0.2 eV."}}, "run_times": {"this_property": ["Our DFT code, r²SCAN DFPT permittivity and Born charges with their ground state (60 atoms, 12 k-points, further k-points of its own for the field's response): 25 s on 16 vCPUs (AMD EPYC).", "Our DFT code, RPA@r²SCAN dielectric matrix at one q-point with its ground state (60 atoms, 2 k-points, 3,530 empty bands, 100 eV screening cutoff): 7.5 min on 16 vCPUs (AMD EPYC).", "Our DFT code, DD-RSH-CAM single point (60 atoms, 8 k-points): 4.3 min on 32 vCPUs (Intel Xeon).", "Our DFT code, DD-RSH-CAM's screened stand-in single point with band energies (60 atoms, 8 k-points, bands at 1 k-point): 3.8 min on 32 vCPUs (Intel Xeon).", "Our DFT code, r²SCAN single point (60 atoms, 12 k-points): 15 s on 16 vCPUs (Intel Xeon).", "Our DFT code, HSE06 single point with band energies (60 atoms, 8 k-points, bands at 1 k-point): 5.2 min on 32 vCPUs (Intel Xeon).", "Our DFT code, r²SCAN single point with band energies (60 atoms, 36 k-points, bands at 4 k-points): 16 s on 16 vCPUs (AMD EPYC).", "Our DFT code, r²SCAN DFPT Γ-point phonons, permittivity and Born charges with their ground state (60 atoms, 12 k-points, further k-points of its own for the field's response): 4.9 min on 16 vCPUs (Intel Xeon).", "pydefect, finite-size charge corrections, 51 runs: 2 to 4 s each on 4 vCPUs, summing to 1.9 min.", "Its runs, timed or not, include those on the perfect crystal, and the semilocal search for the defect's structures."]}}